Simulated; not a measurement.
{"formula": "NaCaTiCl6", "space_group": "C2/c", "property": "magnetic ground state among collinear orders", "method": {"name": "r²SCAN+U+rVV10 (U = 1.4 eV on Ti)", "program": "dft", "known_error": "On oxides and halides with a U in our tests, it told rightly whether a magnet has a net moment or is an antiferromagnet in 158 of 184, missed measured ordered moments by 0.3 μB on average, and gave an order to 10 of 11 that really have none. Its competing phases and elements may have used any of our builds. Put on one zero, their energies agreed within 0.13 meV per atom in nine of ten, but about one magnetic run in fifty ended in another state."}, "notes": ["The moments are spins alone, and a site's is that within a sphere whose radius is about 0.4 of its atom's shortest bond.", "The crystal's structure is within 0.1 Å of space group P-31c.", "In our tests on five chlorides and bromides, the gap in r²SCAN with a U was up to 1.5 eV too narrow.", "A U can give moments to a compound with one d electron that really has none, as it does the metal SrVO₃, and VO₂, whose ions really pair.", "With a U, an order of the d orbitals can distort a crystal far more than it really does."], "caution": "Some of these results are doubtful; see the notes after them.", "values": {"magnetic_order": "ferromagnetic", "kind_of_order_is_decided_in_this_method": false, "net_moment_μB_per_formula_unit": 1.0, "magnetisation_T": 0.052, "site_moments_μB": {"Ti": 0.84}, "list_of_orders": [{"order": "spins opposed in half of the Ti–Ti pairs at 6.62 Å and half at 7.04 Å", "energy_meV_per_magnetic_atom": 0.0}, {"order": "spins opposed in half of the Ti–Ti pairs at 6.62 Å and 1/3 at 7.04 Å", "energy_meV_per_magnetic_atom": 0.0}, {"order": "parallel spins", "energy_meV_per_magnetic_atom": 0}, {"order": "spins opposed in half of the Ti–Ti pairs at 6.62 Å and 2/3 at 7.04 Å", "energy_meV_per_magnetic_atom": 0.0}, {"order": "spins opposed in all of the Ti–Ti pairs at 6.62 Å and 1/3 at 7.04 Å", "energy_meV_per_magnetic_atom": 0.3}]}, "structure": {"cell": {"a": 6.657, "b": 11.451, "c": 11.809, "beta": 90.09}, "sites": [["Na", "4a", 0, 0, 0], ["Ca", "4e", 0, 0.3326, 0.25], ["Ti", "4e", 0, 0.6669, 0.25], ["Cl", "8f", 0.1471, 0.4839, 0.8704], ["Cl", "8f", 0.1531, 0.1853, 0.8703], ["Cl", "8f", 0.1984, 0.1678, 0.3699]], "relaxed_in": "r²SCAN+U+rVV10 (U = 1.4 eV on Ti)", "starting_structure": "a calculated one from the Alexandria database"}, "ground_state": {"method": "r²SCAN+U+rVV10", "program": "dft", "energy_above_hull_meV_per_atom": 6}, "notes_on_the_results": {"notes": ["By their coarse meshes of k-points, the list's energies can be several meV off.", "The lowest orders that were compared lie within 1 meV per magnetic atom of each other, so in this method the crystal would order only below about 10 K, if at all, unless other pairs of spins couple more strongly.", "The crystal's relaxation began in space group P-31c with 18 atoms in the primitive cell, and didn't keep that symmetry.", "The magnetic order is undecided, since the lowest states are too close to rank with confidence. One of them has opposed spins and no net moment, and the values are for another.", "This is the lowest state found from 11 collinear starts. The list's distances and energies, per Ti, are from rougher runs with fewer k-points, on the structure relaxed from parallel spins. In the rougher runs, an opposed order at 0.0 meV per Ti has a gap in r²SCAN+U+rVV10 that is 0.14 eV wider than parallel spins'. The list leaves out further states, from +0.1 up.", "The electrons with a U may settle in several states, and this is the lowest that a search found in this cell. The orbitals with a U have less symmetry than the starting structure, and the atoms were free to follow. A run that starts from free atoms' orbitals, with high parallel spins, ends instead in a metal. That lies 48 meV per atom above the lowest state that a search of the orbitals finds, with both on a starting guess that a learned potential had relaxed and DFT hadn't."]}}